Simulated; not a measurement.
{"formula": "HfO2", "space_group": "Pca2_1", "property": "barrier to an ion's migration", "of": {"ion": "O", "charge": -2, "mechanism": "vacancy", "path": "the easiest that leads in all three directions"}, "method": {"name": "r²SCAN in a supercell, on paths from nudged elastic bands in the learned potential PET-MAD", "program": "The DFT code, with UPET 0.3.1 and ASE 3.30 for the paths", "known_error": "For doubly charged ions in crystals without moments we have compared only four barriers with measurements, which plain r²SCAN missed by 0.1 to 0.3 eV, three of them too low."}, "notes": ["The barrier is the least energy, above the lowest form of one isolated vacancy, at which the hops that were found join into one network in three directions. The energy to make the vacancy, its binding to other defects, and zero-point motion are left out.", "The supercell has 48 atoms and repeats every 8.9 Å, with the crystal's lattice held. The vacancy is made by removing O²⁻, against a uniform background charge, so no polaron goes with it.", "The potential's own values come from structures that the learned potential PET-MAD relaxed and DFT didn't. The potential was trained on r²SCAN, and has no notion of charge.", "An element's sites are numbered in the order in which the structure lists them.", "Fixed settings of the search for hops, unless a run says otherwise: BFGS relaxes the defect's forms to 0.015 eV/Å or for 150 steps, whichever comes first. A band starts with 5 to 9 images between its ends, and has springs of 1 eV/Å² and the improved tangent. FIRE moves it to 0.3 eV/Å or for 25 steps, and then, with its top image climbing and looser limits for the others, to 0.04 eV/Å or for 80 steps. A band that passes a resting place is split there. A top image that hasn't settled is then moved on its own, by BFGS. A hop is given up if its ends relax to other places, if over 0.12 eV/Å is left on its top image, or if an atom jumps over 2.2 Å between images. In a larger cell BFGS relaxes each form and saddle to 0.01 eV/Å or for 110 steps, with a saddle kept from moving along its band. Any band still running 120 minutes into the search is stopped, and so is any relaxation at 180 minutes.", "Fixed settings of DFT's correction of a hop: it takes up to 10 quasi-Newton steps, which start from the potential's force constants and move no atom over 0.2 Å. They end once the next is predicted to change the energy by under 0.02 eV, or 0.06 after the last that is allowed, and that change is added. A saddle whose first forces reach 0.15 eV/Å (rms) is also tested by a step off it.", "The values leave out spin–orbit coupling.", "The remaining notes are on the crystal's structure and ground state.", "The gap in r²SCAN is typically 20 to 30% too narrow, by our tests."], "caution": "Some of these results are doubtful; see the notes after them.", "structure": {"cell": {"a": 5.247, "b": 5.03, "c": 5.059}, "sites": [["Hf", "4a", 0.0325, 0.233, 0], ["O", "4a", 0.133, 0.43, 0.3604], ["O", "4a", 0.2321, 0.9612, 0.7499]], "relaxed_in": "r²SCAN", "starting_structure": "a calculated one from the Materials Project"}, "values": {"barrier_in_all_three_directions_eV": 0.9, "hops_calculated_in_DFT": [{"between": "O1 and O1", "length_Å": 2.81, "direction": "along ⟨102⟩", "saddle_above_the_lowest_form_eV": 0.61}, {"between": "O1 and O1", "length_Å": 2.72, "direction": "in the ab plane", "saddle_above_the_lowest_form_eV": 0.71}, {"between": "O1 and O2", "length_Å": 2.53, "saddle_above_the_lowest_form_eV": 0.72}, {"between": "O1 and O2", "length_Å": 2.82, "saddle_above_the_lowest_form_eV": 0.9}], "energy_above_the_lowest_form_eV": {"O1": 0.0, "O2": 0.12}, "neighbours_of_the_moving_ion": {"at_the_limiting_saddle": "2 Hf at 1.96 to 2.07 Å and 6 O at 2.57 to 2.99 Å", "nearest_other_atom_there": "Hf at 3.00 Å", "nearest_Hf_there_had_they_not_moved": "1.79 to 2.15 Å", "nearest_Hf_when_it_is_on_its_lattice_site": "4 at 2.12 to 2.24 Å"}, "by_the_learned_potential_alone": {"barrier_in_all_three_directions_without_size_correction_eV": null, "energies_along_the_limiting_hop_without_size_correction_eV": [0.0, 0.43, 0.85, 0.97, 0.67, 0.36, 0.33], "limiting_hop_bows_by_Å": 0.3}}, "ground_state": {"method": "r²SCAN", "program": "dft", "energy_above_hull_meV_per_atom": 20, "magnetic_order": "none"}, "notes_on_the_results": {"notes": ["As the potential relaxes it in this supercell, without DFT, the vacancy is lowest at O1. It is 0.23 eV higher at O2.", "The barrier isn't corrected for the strain between the defect and its periodic copies, which is often worth 0.1 eV. The potential's correction, from a cell of 288 atoms (14.6 Å), wasn't applied, since its energies, on structures that it relaxed and DFT didn't, shift there against each other by up to 0.22 eV, which is more than strain would explain, so the cell's size may matter more than usual. By a sum over point charges, the charge's interaction with its copies makes the barrier too high by about 0.8 eV divided by the static permittivity, which wasn't calculated.", "On the potential's vacancy and saddle, r²SCAN found forces of 0.15 eV/Å (rms). Relaxing them in r²SCAN moved atoms by up to 0.09 Å. That took 1 step for the vacancy and 2 steps for the saddle.", "The easiest path, which crosses the crystal along c, takes 0.61 eV, by a calculation that rests partly on structures which only the potential relaxed.", "The potential's own barrier has no value, since the vacancy's forms shift against each other by 0.17 eV between supercells of 48 and 288 atoms. Taken as they stand, its energies give 0.97 eV in this supercell.", "In the supercell the potential has 0.72 eV for the saddle that limits its own easiest path, and on the same structures, with no atom moved, a second potential, PET-OMat, has 0.72 eV.", "The search follows a limited number of forms and hops, and can miss a lower path. Of 16 candidate hops, 8 were followed to a saddle, and 2 of those proved to be several hops in a row.", "The remaining notes are on the crystal's structure and ground state.", "The crystal lies 20 meV per atom above another structure of this formula, a measured one (COD 1528988) in space group P2_1/c."]}, "run_times": {"this_property": ["The learned potential PET-MAD, relaxations and nudged elastic bands for a vacancy's hops (47 atoms, at least 8 paths, minima and saddles relaxed again with 287 atoms): 15 min on 16 vCPUs (AMD EPYC).", "The learned potential PET-MAD, finite-difference Hessian to precondition DFT's steps, 6 runs (47 atoms): 23 to 48 s each on 4 vCPUs (AMD EPYC), summing to 3.4 min.", "r²SCAN single point, 15 runs (47 atoms, 1 k-point, charged cell): 12 to 39 s each on 4 vCPUs (AMD EPYC), summing to 5.9 min.", "Together these used 4.5 vCPU-hours."]}}